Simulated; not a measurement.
{"formula": "NaSbP2S6", "space_group": "P2_1/c", "property": "Bader charges", "method": {"name": "r²SCAN, with Bader's analysis of the density", "program": "our DFT code", "known_error": "In our tests on over 100 crystals, our DFT code's and VASP's mean charges of an element differed by 0.01 e in the median, and by about 0.3 e at most, in perchlorates, where our DFT code's match a calculation with all the electrons."}, "notes": ["Sites are numbered by element in the order of the structure's list, and are given only where an element's atoms differ by 0.05 e or more.", "A Bader charge is not an oxidation state: in a salt it's usually smaller, and in an alloy it also counts how the atoms share the space.", "Our own script averages the atoms' charges, and gives any maximum of the density on a bond between two like atoms of a non-metal or metalloid to those atoms.", "The values leave out spin–orbit coupling.", "The remaining notes are on the crystal's structure and ground state.", "The gap in r²SCAN is typically 20 to 30% too narrow, by our tests."], "values": {"mean_charges_e": {"Na": 0.89, "Sb": 1.34, "P": 1.35, "S": -0.82}, "charges_of_unlike_sites_e": {"S1": -0.95, "S2": -0.78, "S3": -0.89, "S4": -0.78, "S5": -0.81, "S6": -0.72}, "mean_basin_volumes_Å3": {"Na": 10.3, "Sb": 21.4, "P": 10.9, "S": 29.7}}, "structure": {"cell": {"a": 11.386, "b": 7.312, "c": 11.785, "beta": 109.06}, "sites": [["Na", "4e", 0.0949, 0.1127, 0.3805], ["Sb", "4e", 0.3639, 0.655, 0.6779], ["P", "4e", 0.252, 0.1227, 0.7024], ["P", "4e", 0.2555, 0.5993, 0.3345], ["S", "4e", 0.0776, 0.2108, 0.6334], ["S", "4e", 0.1569, 0.6942, 0.7239], ["S", "4e", 0.1858, 0.502, 0.4562], ["S", "4e", 0.3193, 0.5098, 0.0817], ["S", "4e", 0.3738, 0.192, 0.3043], ["S", "4e", 0.4345, 0.6932, 0.3907]], "relaxed_in": "r²SCAN", "starting_structure": "a calculated one from the Materials Project"}, "ground_state": {"method": "r²SCAN", "program": "our DFT code", "energy_above_hull_meV_per_atom": 0, "magnetic_order": "none"}, "run_times": {"this_property": ["Our DFT code, r²SCAN single point with Bader charges (40 atoms, 48 k-points): 31 s on 16 vCPUs (AMD EPYC)."]}}